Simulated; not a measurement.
{"formula": "RbCu2TaTe4", "space_group": "Ama2", "property": "electric field gradients and quadrupole couplings", "method": {"name": "r²SCAN+rVV10", "program": "dft", "known_error": "In our tests on 74 crystals, 83 quadrupole couplings of various elements lay typically 10% from the measured ones, and within 25% four times in five, though small ones can be far off."}, "notes": ["The gradients are for atoms at rest. Vzz is the tensor's principal value of largest size. A coupling is the size of eQVzz/h, for the isotope's tabulated quadrupole moment Q (Stone, IAEA, INDC(NDS)-0833, 2021). A site's number counts its element's sites in the structure's order.", "Spin–orbit coupling is left out, which can move the gradients at and beside Ta and Te. In our tests it moved some heavy elements' by next to nothing, and Bi's in Bi₂Se₃ by over half.", "The remaining notes are on the crystal's structure and ground state.", "r²SCAN+rVV10 puts Cu's and Ag's filled d levels too high, so such a compound's gap is typically 0.6 to 1.1 eV too narrow, and can close."], "structure": {"cell": {"a": 8.153, "b": 20.351, "c": 5.95}, "sites": [["Rb", "4b", 0.25, 0.186, 0], ["Cu", "4a", 0, 0, 0.2538], ["Cu", "4b", 0.25, 0.396, 0.2438], ["Ta", "4b", 0.25, 0.3957, 0.7435], ["Te", "4b", 0.25, 0.2907, 0.491], ["Te", "4b", 0.25, 0.5018, 0.4845], ["Te", "8c", 0.0123, 0.1052, 0.4985]], "relaxed_in": "r²SCAN+rVV10", "starting_structure": "a calculated one from the Materials Project"}, "values": {"sites": {"Rb": {"Vzz_1e21_V_per_m2": -0.92, "asymmetry": 0.07, "isotope": "87Rb", "quadrupole_coupling_size_MHz": 2.96, "highest_NQR_line_MHz": 1.48}, "Cu1": {"Vzz_1e21_V_per_m2": -1.55, "asymmetry": 0.66, "Vzz_axis": "at 51° to its shortest bond (to Te)", "isotope": "63Cu", "quadrupole_coupling_size_MHz": 8.23, "highest_NQR_line_MHz": 4.4}, "Cu2": {"Vzz_1e21_V_per_m2": -1.58, "asymmetry": 0.25, "Vzz_axis": "at 56° to its shortest bond (to Te)", "isotope": "63Cu", "quadrupole_coupling_size_MHz": 8.41, "highest_NQR_line_MHz": 4.25}, "Ta": {"Vzz_1e21_V_per_m2": -3.46, "asymmetry": 0.24, "isotope": "181Ta", "quadrupole_coupling_size_MHz": 265, "highest_NQR_line_MHz": 56.6}, "Te1": {"Vzz_1e21_V_per_m2": 15.2, "asymmetry": 0.07}, "Te2": {"Vzz_1e21_V_per_m2": -9.12, "asymmetry": 0.14}, "Te3": {"Vzz_1e21_V_per_m2": 14.7, "asymmetry": 0.57}}}, "ground_state": {"method": "r²SCAN+rVV10", "program": "dft", "energy_above_hull_meV_per_atom": 0, "magnetic_order": "none"}, "notes_on_the_results": {"notes": ["By Löwdin's projections, Cu1's d orbitals hold 9.77 electrons, and dxy + dx²−y² − (dxz + dyz)/2 − dz² is +0.03, with z along the axis of Vzz; Cu2's d orbitals hold 9.77 electrons, and dxy + dx²−y² − (dxz + dyz)/2 − dz² is +0.03, with z along the axis of Vzz. These counts move charge from anions to cations, so they compare only between sites with like neighbours, and to about 0.03 electron. A positive imbalance makes Vzz more positive, but uneven p orbitals, which aren't counted, often outweigh it."]}, "run_times": {"this_property": ["r²SCAN+rVV10 single point with electric field gradients (16 atoms, 80 k-points): 29 s on 16 vCPUs (AMD EPYC).", "r²SCAN+rVV10 single point (16 atoms, 80 k-points): 46 s on 16 vCPUs (AMD EPYC).", "Together these used 20 vCPU-minutes."]}}